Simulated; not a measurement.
{"formula": "Cs2RbFe(CN)6", "space_group": "P2_1/c", "property": "band gap", "method": {"name": "HSE06, without phonons or spin–orbit coupling", "program": "dft", "known_error": "In our tests on 44 magnetic insulators of 3d metals, HSE06 missed the measured gap, mostly an edge of absorption, by 0.7 eV on average, and was usually too wide."}, "notes": ["The least direct gap is taken within one spin.", "HSE06 can open a false gap in a magnetic chalcogenide, pnictide or intermetallic compound of V, Cr, Fe, Co or Ni that is really a metal, or make a real gap far too wide: in one of our tests three times the measured one.", "Excitations within a partly filled d shell can absorb light far below this gap.", "Coordinates of k are in the reciprocal axes of the conventional cell.", "The remaining notes are on the crystal's structure and ground state.", "r²SCAN can choose the wrong magnetic order, or give one to a crystal that really has none."], "caution": "The crystal's structure or ground state is in some doubt; see the notes after the results.", "values": {"band_gap_eV": 3.12, "gap_type": "indirect, but nearly direct", "valence_top_at": "zone-boundary point k = (0.5, 0, 0)", "conduction_bottom_at": "Γ", "least_direct_gap_eV": 3.15, "least_direct_gap_at": "Γ"}, "structure": {"cell": {"a": 7.829, "b": 8.257, "c": 13.516, "beta": 123.98}, "sites": [["Cs", "4e", 0.2185, 0.0758, 0.743], ["Rb", "2a", 0, 0, 0], ["Fe", "2d", 0.5, 0, 0.5], ["C", "4e", 0.2646, 0.1184, 0.4688], ["C", "4e", 0.3322, 0.6915, 0.9496], ["C", "4e", 0.4227, 0.0269, 0.3395], ["N", "4e", 0.1183, 0.1884, 0.4473], ["N", "4e", 0.228, 0.6937, 0.4187], ["N", "4e", 0.377, 0.0479, 0.2423]], "relaxed_in": "r²SCAN", "starting_structure": "a calculated one from the Materials Project"}, "ground_state": {"method": "r²SCAN", "program": "dft", "energy_above_hull_meV_per_atom": 94, "band_gap_eV": 0.94, "magnetic_order": "ferromagnetic", "kind_of_order_is_decided_in_this_method": false}, "notes_on_the_results": {"notes": ["Both edges belong to the minority spin.", "The remaining notes are on the crystal's structure and ground state.", "The magnetic order is undecided, since the lowest states are too close to rank with confidence. The spins lie 7.8 Å or more apart and hardly couple, so they would be paramagnetic at all but the lowest temperatures.", "The gap depends on the order: in r²SCAN and on the same k-points, another state, with opposed spins and no net moment, has a gap that is 0.05 eV wider."]}, "run_times": {"this_property": ["HSE06 single point with band energies (32 atoms, 12 k-points, bands at 7 k-points, spin-polarised): 97 s on 32 vCPUs (AMD EPYC)."]}}